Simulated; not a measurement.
{"formula": "Ag2ZnSnS4", "space_group": "I-42m", "property": "pair of antisites", "of": {"defect": "Ag and Zn on each other's sites", "charge": 0}, "method": {"name": "r²SCAN supercell, relaxed in a fixed cell", "program": "dft", "known_error": "It wasn't checked against measurement; in seven tests a larger cell changed it by up to 0.34 eV, and may change it by more where the two atoms aren't neighbours or leave their sites."}, "notes": ["Two nearby atoms of unlike elements, from among Ag, Sn and Zn, were exchanged in a supercell of 64 atoms that repeats every 11.0 Å, and all atoms were relaxed in the fixed cell.", "Only the neutral defect was calculated, though in a crystal with a gap a charged one may cost less.", "The values leave out spin–orbit coupling.", "The remaining notes are on the crystal's structure and ground state.", "A real form can lie above another if it is made at high pressure or temperature. DFT can also misrank two forms, as r²SCAN puts rutile above anatase, and hcp Co above bcc.", "r²SCAN puts Cu's and Ag's filled d levels too high, so such a compound's gap is typically 0.6 to 1.1 eV too narrow, and can close."], "caution": "The crystal's structure or ground state is in some doubt; see the notes after the results.", "values": {"energy_to_exchange_two_nearby_atoms_eV": 0.38}, "structure": {"cell": {"a": 5.482, "c": 12.202}, "sites": [["Ag", "4d", 0, 0.5, 0.25], ["Zn", "2a", 0, 0, 0], ["Sn", "2b", 0, 0, 0.5], ["S", "8i", 0.2442, 0.2442, 0.1145]], "relaxed_in": "r²SCAN", "starting_structure": "a calculated one from the Materials Project"}, "ground_state": {"method": "r²SCAN", "program": "dft", "energy_above_hull_meV_per_atom": 20, "magnetic_order": "none"}, "notes_on_the_results": {"notes": ["The cheapest pair is Ag–Zn (4.10 Å), whose exchange takes 0.38 eV.", "The mean distance to the atoms that were nearest to each site goes from 2.55 to 2.38 Å with Zn on Ag's site (4 S) and from 2.35 to 2.54 Å with Ag on Zn's site (4 S).", "The crystal's gap in r²SCAN is 0.67 eV, and the swap leaves no level deep in it, and no free electrons or holes.", "A learned potential (PET-OMat) gave DFT its first guesses, and found no other low minimum by pushing the atoms around this pair, leaving aside any in which it goes back. Also relaxed: Sn–Zn (3.88 Å), 0.67 eV higher. A further pair was relaxed only with that potential, which puts Ag–Sn (4.10 Å) higher, though it can misrank them.", "The remaining notes are on the crystal's structure and ground state.", "The crystal lies 20 meV per atom above another structure of this formula, one from Alexandria in space group I-4."]}, "run_times": {"this_property": ["The learned potential PET-OMat, relaxations of a supercell with an antisite pair (64 atoms, 3 defect positions): 47 s on 16 vCPUs (AMD EPYC).", "r²SCAN relaxation in a fixed cell, 3 runs (64 atoms, 9 k-points): from 38 s (4 steps) to 54 s (5 steps) on 16 vCPUs (AMD EPYC), summing to 2.2 min.", "r²SCAN single point, 5 runs (64 atoms): from 48 s (9 k-points, spin-polarised) to 99 s (32 k-points) on 16 vCPUs (AMD EPYC), summing to 5.4 min.", "r²SCAN single point (8 atoms, 72 k-points): 8 s on 4 vCPUs (AMD EPYC).", "Together these used 2.2 vCPU-hours.", "Its runs, timed or not, include those on the perfect crystal."]}}